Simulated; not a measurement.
{"formula": "BiTeI", "space_group": "P3m1", "property": "an insulator's onset of absorption, refractive index and limiting solar efficiency", "method": {"name": "an absorption spectrum, starting from the crystal as relaxed in r²SCAN+rVV10", "program": "dft", "settings": {"gap": "G0W0", "wavelength": 589, "thickness": 500}, "run_in": "r²SCAN+rVV10", "by_quantity": ["optical gap: r²SCAN+rVV10 with independent particles and G₀W₀'s gap, where absorption reaches 1 per μm", "band gap: G₀W₀ from r²SCAN", "birefringence: r²SCAN+rVV10 with independent particles and G₀W₀'s gap, at long wavelengths; in size", "electronic permittivity: r²SCAN+rVV10 with independent particles and G₀W₀'s gap; a mean over directions", "refractive index: r²SCAN+rVV10 with independent particles and G₀W₀'s gap, at long wavelengths; a mean over directions"], "in_general": "Direct transitions are summed as independent particles, usually on r²SCAN's bands, and all are moved by one shift, to the chosen method's least direct gap. Excitons, local fields, phonons and spin–orbit coupling are left out. Abbe numbers are typically a quarter too high, and absorption near the edge is often only half the measured. The DFT code gives the shifted dielectric function and the gap's transitions, from few k-points, since it interpolates by k·p theory. Our own scripts work out the absorption, indices, Kane energy and a film's limiting efficiency under NREL's ASTM G173 spectrum.", "caveats": ["A shift to G₀W₀'s gap, with no excitons to draw the absorption back down, tends to make the index and its dispersion too low, most where the gap is wide.", "It is sometimes given in P3, a subgroup of this structure's P3m1."]}, "notes": ["A shift to G₀W₀'s gap, with no excitons to draw the absorption back down, tends to make the index and its dispersion too low, most where the gap is wide. Our tests of the index and the Abbe number were with HSE06's gap."], "values": {"photon_energy_at_which_absorption_reaches_1_per_μm_in_eV": 1.93, "height_of_the_onset_of_absorption_above_the_band_gap_in_eV": 0.08, "Kane_energy_of_the_transition_across_the_least_direct_gap_in_eV": 0.82, "spread_of_the_onset_of_absorption_between_polarisations_in_eV": 0.04, "absorption_coefficient_at_589_nm_in_per_μm": 3.56, "limiting_solar_efficiency_of_a_film_500_nm_thick_in_%": 23.0, "refractive_index_at_589_nm": 4.19, "refractive_index_at_589_nm_if_that_lies_below_the_direct_gap": null, "long-wave_refractive_index_by_independent_particles": 3.29, "electronic_permittivity_by_independent_particles": 10.82, "birefringence_at_589_nm": 0.556, "birefringence_at_589_nm_if_that_lies_below_the_direct_gap": null, "long-wave_birefringence_by_independent_particles": 0.208, "Abbe_number": null, "band_gap_by_G₀W₀_to_which_the_spectrum_is_moved_in_eV": 1.85}, "structure": {"cell": {"a": 4.357, "c": 7.012}, "sites": [["Bi", "1a", 0, 0, 0], ["Te", "1b", "1/3", "2/3", 0.2426], ["I", "1c", "2/3", "1/3", 0.7005]], "relaxed_in": "r²SCAN+rVV10", "starting_structure": "a calculated one from the Materials Project"}, "notes_on_the_results": {"notes": ["Optical spectrum by independent particles, in the DFT code with r²SCAN+rVV10, without excitons, local fields, phonons or spin–orbit coupling. Every transition is moved up by 0.39 eV, which makes the least direct gap the same as in G₀W₀ from r²SCAN, 1.89 eV. The band gap in G₀W₀ from r²SCAN is 1.85 eV, and without phonons nothing is absorbed between the two.", "The transition across r²SCAN+rVV10's least direct gap, at A, is weak: its Kane energy 2|p|²/m is 0.82 eV, as a mean over polarisations (0.00 across c and 2.5 along c). The first one at that point whose mean Kane energy is 1 eV or more lies 0.53 eV higher.", "Averaged over polarisations, absorption reaches 1 per μm (10⁴ cm⁻¹) at 1.93 eV, which is 0.08 eV above the band gap of 1.85 eV, and 10 per μm at 2.33 eV. At 589 nm (2.10 eV) it is 3.6 per μm.", "The polarisations' onsets lie close together: their spread, from where one reaches 1 per μm to where all do, is 0.04 eV.", "Up to 9 eV, the mean ε₂ has peaks of 24 at 3.7 eV and 5.4 at 8.2 eV.", "With the ions held, the mean permittivity is 10.82 in the static limit, for a long-wave index of 3.29 and a birefringence of 0.208. At 589 nm the mean refractive index is 4.19 (4.37 across c and 3.81 along c), with a birefringence of 0.556. That photon's energy lies above the direct gap, so the index there is the real part of a complex one, and can change fast with the wavelength. The mean index rises by 0.7153 from 656 to 486 nm, for an Abbe number of 4.5, which doesn't count, since the crystal absorbs at or near those wavelengths.", "Sunlight (AM1.5G) offers 18.1 mA/cm² above the band gap of 1.85 eV, of which a film 500 nm thick on a mirror, with no reflection at its front, absorbs 16.1. With only the radiative loss of a perfect absorber with that gap, the film's efficiency would be 23.0%.", "Local fields would lower the index and the absorption most for light polarised perpendicular to its layers. With Bi, spin–orbit coupling could lower the edge by anything from almost nothing to about 1.2 eV, depending on which states form it, and any change that the coupling has been found to make in this crystal's gap is a guide to how much. If p, d or f levels of Bi, Te and I form a band edge, spin–orbit coupling mixes them, which can brighten a weak or forbidden transition, though not one that parity forbids."]}, "run_times": {"this_calculation": ["G₀W₀@r²SCAN quasiparticle energies with their ground state, 5 runs (3 atoms): from 27 s (2×2×2 k-mesh, 286 bands, 100 eV screening cutoff) to 8.0 min (72 k-points, 286 bands, 100 eV screening cutoff) on 4 vCPUs (Intel Xeon), summing to 19 min.", "G₀W₀@r²SCAN quasiparticle energies with their ground state (3 atoms, 144 k-points, 286 bands, 100 eV screening cutoff): 7.2 min on 16 vCPUs (Intel Xeon).", "r²SCAN+rVV10 single point with band energies (3 atoms, 108 k-points, bands at 26 k-points): 18 s on 4 vCPUs (Intel Xeon).", "r²SCAN+rVV10 single point with independent-particle optics, 2 runs (3 atoms, 196 k-points): 24 s (1 k-point for the optics, 8 empty bands) and 85 s (21 empty bands) on 4 vCPUs (Intel Xeon).", "Together these used 3.3 vCPU-hours."]}}